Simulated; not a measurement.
{"material": "amorphous Si₇₄Al₂₆ oxynitride with 68% N", "family": "silicate glasses and oxynitrides", "design": {"base": "Si", "second": "Al", "second_percent": 26, "third": null, "third_percent": 0, "fourth": null, "fourth_percent": 0, "nitrogen": 68}, "nominal_atomic_percent": {"Al": 10.85, "N": 39.61, "O": 18.64, "Si": 30.89}, "method": "One cell of this glass, which learned potentials quenched from the melt and DFT then relaxed. One cell's values scatter about the glass's. Springs kept the hot anions from pairing. So fast a quench leaves more disorder than a real glass has, and the composition may really crystallise or unmix. VASP then calculated the cells in r²SCAN+rVV10 at one k-point, without spin. A cell counts as relaxed if no force is over 0.15 eV/Å. A learned potential proposes how the ions follow a strain or a field, and directions in which it slides are pinned. That can leave one cell's modulus a fifth too high. The moduli are Voigt's averages, an upper bound. Neighbours are counted within 1.32 times the cation's usual distance to its three nearest anions, and their means are over the cations. The mean bond length averages each kind of bond's median. The formation energy is from the elements' crystals and molecules, whose runs had their own cutoff and k-meshes, with no correction. The electrons' responses are plain r²SCAN's. The spectrum is of independent electrons on a finer mesh, with the empty bands raised by HSE06's shift. Tauc's line is fitted where α is 30,000 to 200,000 per cm, and no gap is given where it ends well below the cells' lowest transitions. The index is at 633 nm, from ε∞ in a finite field, with that spectrum's dispersion.", "check_against_measurements": {"summary": "Against measurements on dense films and bulk glasses of oxides and oxynitrides, this method's mean error, and its root-mean-square error in a change, were: density 1% low and 5% (45 cases); Young's modulus 18% low and 21% (29 cases); index 1% high and 3% (34 cases); dielectric constant κ 3% low and 37% (76 cases); Tauc gap 13% low and 23% (31 cases, and 1 with no value). Over amorphous materials of all sorts, they were 1% high and 2% for 50 bond lengths, and 1% high and 13% for 53 coordination numbers. No formation energy or thermal conductivity was compared.", "properties": {"density": {"bar": "met", "least_change_taken_as_resolved": "12%"}, "Young's modulus": {"bar": "missed, with an error in a change of 21% (23% among films), against a bar of 11% and 64% for predicting no change", "least_change_taken_as_resolved": "26%"}, "refractive index": {"bar": "missed, with an error in a change of 4.1% among films, against a bar of 3.5% and 19% for predicting no change", "least_change_taken_as_resolved": "7%"}, "dielectric constant κ": {"bar": "missed, with an error in a change of 37% (45% among films), against a bar of 15% and 90% for predicting no change", "least_change_taken_as_resolved": "45%"}, "Tauc gap": {"bar": "missed, with an error in a change of 23%, against a bar of 9% and 39% for predicting no change", "least_change_taken_as_resolved": "26%"}, "mean bond length": {"bar": "missed, with an error in a change of 2.7% among films, against a bar of 2% and 22% for predicting no change", "least_change_taken_as_resolved": "4%"}, "mean coordination number": {"bar": "missed, with an error in a change of 13% (15% among films), against a bar of 10% and 69% for predicting no change", "least_change_taken_as_resolved": "17%"}}}, "atoms_in_the_cell": {"Al": 11, "N": 41, "O": 19, "Si": 32}, "density_g_per_cm3": 2.979, "youngs_modulus_gpa": 178.766, "mean_coordination": 4.023, "mean_bond_length_angstrom": 1.749, "formation_energy_ev_per_atom": -1.673, "static_dielectric_constant": 8.344, "refractive_index": 1.904, "tauc_gap_ev": 5.299, "bulk_modulus_gpa": 123.091, "shear_modulus_gpa": 71.054, "electronic_dielectric_constant": 3.538, "hse06_gap_between_levels_at_gamma_ev": 4.796, "failures": [], "structure_from_the_learned_potential": {"cubic_cell_side_angstrom": 10.531, "positions_angstrom": {"Al": [[6.093, 8.855, 6.099], [4.321, 6.524, 8.901], [9.263, 1.314, 5.985], [6.163, 6.977, 1.076], [10.183, 8.98, 4.926], [8.049, 4.601, 2.326], [4.84, 9.184, 10.071], [6.176, 4.304, 9.571], [3.926, 2.312, 1.088], [1.079, 3.448, 7.062], [9.238, 1.749, 2.874]], "N": [[5.16, 3.46, 3.95], [3.354, 5.393, 9.98], [2.0, 3.219, 8.623], [5.592, 1.792, 1.711], [2.398, 5.852, 5.059], [2.169, 7.837, 6.518], [3.902, 5.228, 7.575], [4.8, 8.187, 1.145], [8.466, 1.002, 1.208], [10.144, 9.754, 6.696], [2.473, 9.422, 0.916], [3.431, 8.223, 9.094], [6.517, 8.904, 9.253], [1.397, 4.089, 0.665], [6.181, 6.271, 9.743], [6.32, 7.288, 7.072], [7.047, 10.251, 6.843], [7.371, 3.379, 0.043], [4.27, 9.559, 5.649], [8.052, 5.174, 6.104], [4.934, 1.448, 7.174], [5.197, 5.775, 5.062], [4.605, 3.047, 9.686], [9.372, 4.719, 1.039], [3.101, 1.35, 4.967], [7.644, 2.829, 2.814], [0.939, 8.703, 8.952], [10.104, 2.339, 9.989], [8.956, 7.385, 8.374], [3.838, 10.228, 3.045], [6.01, 1.046, 4.58], [8.945, 4.423, 8.576], [2.837, 7.862, 3.459], [0.435, 5.231, 6.945], [2.419, 10.511, 7.397], [0.422, 1.867, 6.459], [1.483, 9.857, 4.858], [10.314, 7.121, 5.214], [8.939, 10.252, 9.081], [7.831, 2.324, 6.544], [6.238, 8.867, 4.176]], "O": [[0.198, 10.461, 0.381], [1.092, 5.519, 2.768], [3.096, 2.629, 2.696], [7.512, 7.671, 1.933], [6.69, 1.165, 9.134], [9.13, 5.135, 3.597], [3.765, 5.463, 2.748], [6.326, 5.424, 2.315], [9.32, 0.856, 4.347], [6.387, 4.097, 7.855], [1.305, 0.643, 2.624], [2.239, 1.62, 0.351], [9.015, 8.924, 3.663], [7.647, 6.932, 4.6], [0.0, 2.931, 2.727], [4.381, 0.341, 9.776], [3.173, 3.664, 5.607], [0.541, 5.901, 9.416], [1.755, 7.019, 0.685]], "Si": [[7.61, 8.242, 3.42], [7.864, 3.9, 7.257], [5.161, 10.132, 4.137], [2.304, 8.838, 7.893], [3.435, 4.121, 8.842], [7.195, 2.124, 1.171], [2.389, 0.367, 3.775], [1.225, 2.8, 10.091], [3.568, 8.777, 2.12], [0.99, 0.271, 6.457], [2.428, 6.163, 3.401], [9.444, 0.754, 10.387], [6.495, 1.263, 6.279], [9.062, 5.995, 4.924], [1.764, 5.569, 10.447], [9.011, 3.749, 10.197], [2.005, 8.3, 10.258], [0.26, 4.319, 1.963], [9.931, 5.809, 8.28], [7.295, 10.264, 8.573], [7.113, 7.396, 8.644], [5.175, 5.08, 3.461], [9.857, 8.981, 8.305], [2.762, 8.609, 5.077], [5.09, 1.52, 8.927], [3.753, 5.204, 5.915], [1.565, 0.272, 1.081], [6.129, 2.239, 3.331], [1.135, 6.47, 6.009], [6.669, 6.169, 5.851], [3.702, 0.559, 6.403], [3.586, 2.816, 4.245]]}}, "structure_relaxed_by_dft": {"cubic_cell_side_angstrom": 10.495, "positions_angstrom": {"Al": [[6.066, 8.817, 6.076], [4.317, 6.502, 8.876], [9.271, 1.291, 5.997], [6.133, 6.922, 1.056], [10.127, 9.037, 4.871], [8.036, 4.583, 2.352], [4.825, 9.146, 10.043], [6.157, 4.273, 9.537], [3.882, 2.347, 1.089], [1.216, 3.462, 6.901], [9.195, 1.709, 2.895]], "N": [[5.092, 3.453, 3.989], [3.353, 5.378, 9.967], [2.001, 3.208, 8.556], [5.54, 1.814, 1.727], [2.392, 5.858, 5.024], [2.178, 7.82, 6.49], [3.891, 5.224, 7.555], [4.783, 8.138, 1.135], [8.425, 0.99, 1.228], [10.107, 9.773, 6.672], [2.471, 9.393, 0.902], [3.425, 8.184, 9.065], [6.498, 8.859, 9.236], [1.392, 4.049, 0.654], [6.161, 6.228, 9.703], [6.289, 7.258, 7.052], [7.012, 10.202, 6.832], [7.34, 3.352, 0.052], [4.267, 9.519, 5.616], [8.027, 5.164, 6.095], [4.928, 1.457, 7.159], [5.164, 5.768, 5.039], [4.586, 3.035, 9.671], [9.341, 4.694, 1.054], [3.103, 1.343, 4.957], [7.608, 2.816, 2.845], [0.937, 8.677, 8.91], [10.057, 2.323, 9.955], [8.938, 7.361, 8.331], [3.832, 10.201, 3.022], [5.992, 1.044, 4.575], [8.899, 4.426, 8.562], [2.814, 7.847, 3.426], [0.432, 5.217, 6.887], [2.43, 10.471, 7.375], [0.473, 1.881, 6.386], [1.487, 9.835, 4.835], [10.272, 7.159, 5.209], [8.901, 10.212, 9.058], [7.836, 2.304, 6.533], [6.225, 8.831, 4.142]], "O": [[0.191, 10.408, 0.372], [1.084, 5.488, 2.754], [3.038, 2.651, 2.702], [7.485, 7.594, 1.907], [6.663, 1.15, 9.129], [9.116, 5.114, 3.616], [3.748, 5.453, 2.713], [6.306, 5.367, 2.318], [9.317, 0.773, 4.357], [6.363, 4.059, 7.822], [1.293, 0.637, 2.602], [2.231, 1.616, 0.33], [9.011, 8.864, 3.568], [7.625, 6.914, 4.589], [10.483, 2.904, 2.75], [4.355, 0.322, 9.734], [3.034, 3.662, 5.64], [0.56, 5.872, 9.369], [1.731, 6.996, 0.701]], "Si": [[7.59, 8.196, 3.385], [7.851, 3.882, 7.238], [5.158, 10.102, 4.104], [2.308, 8.809, 7.867], [3.424, 4.108, 8.821], [7.154, 2.115, 1.192], [2.387, 0.38, 3.748], [1.212, 2.786, 10.012], [3.561, 8.749, 2.1], [1.022, 0.288, 6.418], [2.41, 6.158, 3.367], [9.396, 0.742, 10.364], [6.49, 1.259, 6.268], [9.053, 5.993, 4.934], [1.76, 5.543, 10.425], [8.971, 3.737, 10.172], [1.988, 8.267, 10.222], [0.265, 4.28, 1.959], [9.908, 5.783, 8.236], [7.265, 10.22, 8.553], [7.101, 7.361, 8.619], [5.137, 5.06, 3.45], [9.825, 8.963, 8.266], [2.756, 8.582, 5.044], [5.067, 1.515, 8.909], [3.719, 5.213, 5.906], [1.557, 0.272, 1.06], [6.079, 2.247, 3.349], [1.122, 6.478, 5.977], [6.639, 6.139, 5.832], [3.71, 0.553, 6.387], [3.513, 2.825, 4.26]]}}, "run_times": ["melt and quench on the learned potential PET-MAD-S 1.6 (with VASP's single points, to correct its pressure), 6 runs (96 to 103 atoms): 4,133 to 4,605 s each on 4 vCPUs (Intel Xeon).", "r²SCAN+rVV10 relaxation in VASP, 6 runs (96 to 103 atoms): 281 to 454 s each on 16 vCPUs (AMD EPYC).", "r²SCAN response to a field in VASP, 4 runs (96 to 103 atoms): 607 to 1,044 s each on 16 vCPUs (AMD EPYC).", "r²SCAN+rVV10 force constants in VASP, 4 runs (96 to 103 atoms): 397 to 590 s each on 16 vCPUs (AMD EPYC, Intel Xeon).", "r²SCAN+rVV10 elastic constants in VASP, 6 runs (96 to 103 atoms): 381 to 813 s each on 16 vCPUs (AMD EPYC).", "HSE06 levels in VASP, 4 runs (96 to 103 atoms): 80 to 176 s each on 16 vCPUs (AMD EPYC, Intel Xeon).", "r²SCAN optical spectrum in VASP, 4 runs (96 to 103 atoms): 243 to 470 s each on 16 vCPUs (AMD EPYC)."]}